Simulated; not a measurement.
{"formula": "K3CeHo2S6", "space_group": "C2/m", "property": "effective masses", "method": {"name": "r²SCAN+rVV10 without spin–orbit coupling or phonons, as the bare bands' conductivity masses, averaged over each edge's carriers at 300 K", "program": "Our DFT code and BoltzTraP2 26.3.1", "known_error": "We have no test on magnets or on bands as narrow as its holes', whose masses depend strongly on the functional, and whose real carriers often hop as small polarons."}, "notes": ["A carrier's mass is the harmonic mean over directions.", "The distance to the next band is the least at one k-point, among the states within 0.1 eV of the edge.", "A density-of-states mass is that of one band with both spins which would hold as many carriers.", "Real 4f levels, which are left out, can lie within the gap, and then take the place of a band edge.", "The moments are held in their order, which a real crystal may have lost at 300 K. Another order, even of nearly the same energy, can halve or double a heavy mass.", "Values are capped at 50 mₑ. A heavier mass is only rough, and the interpolation's noise can make it far too light.", "Coordinates of k are in the reciprocal axes of the conventional cell.", "The remaining notes are on the crystal's structure and ground state.", "Ho is calculated as trivalent, with its 4f electrons held in the core, so their moment and levels are left out. Its PAW file is pslibrary's, regenerated with an added f projector that was set by agreement with VASP.", "r²SCAN leaves the 4f electron of trivalent Ce at the Fermi level, which can make an insulator a metal. A partly filled 4f shell has several states in r²SCAN, and a calculation can end in one that is up to 0.1 eV per atom above the lowest.", "Beside the open 4f shell of trivalent Ce, Eu or Yb, the gap in r²SCAN+rVV10 usually opens at the 4f levels, and was 4 to 8 times too narrow in our tests on five oxides.", "r²SCAN+rVV10 can choose the wrong magnetic order, or give one to a crystal that really has none."], "caution": "Some of these results are doubtful; see the notes after them.", "values": {"electron_mass_mₑ": 0.74, "electron_masses_by_direction_mₑ": {"along b": 0.72, "at 8° from a": 0.73, "at 8° from the normal to the ab plane": 0.78}, "electron_density_of_states_mass_mₑ": 1.1, "effective_density_of_conduction_states_at_300_K_per_cm3": 2.8e+19, "conduction_bottom_at": "zone-boundary point k = (0, 1, 0)", "distance_to_the_next_conduction_band_of_its_spin_eV": 0.16, "distance_to_the_conduction_bottom_of_the_other_spin_eV": 0.07, "hole_mass_mₑ": "over 50", "hole_masses_by_direction_mₑ": {"at 10° from [10−1]": "over 50", "along b": "over 50", "at 15° from [101]": "over 50"}, "hole_density_of_states_mass_mₑ": 21, "effective_density_of_valence_states_at_300_K_per_cm3": 2.4e+21, "valence_top_at": "Γ", "distance_to_the_next_valence_band_of_its_spin_eV": 2.0, "distance_to_the_valence_top_of_the_other_spin_eV": 1.97}, "structure": {"cell": {"a": 7.051, "b": 12.214, "c": 7.634, "beta": 107.96}, "sites": [["K", "2a", 0, 0, 0], ["K", "4g", 0, 0.3351, 0], ["Ce", "2d", 0, 0.5, 0.5], ["Ho", "4h", 0, 0.1669, 0.5], ["S", "4i", 0.2238, 0, 0.705], ["S", "8j", 0.2408, 0.3278, 0.7054]], "relaxed_in": "r²SCAN+rVV10", "starting_structure": "a calculated one from the Alexandria database"}, "ground_state": {"method": "r²SCAN+rVV10", "program": "our DFT code", "energy_above_hull_meV_per_atom": 6, "magnetic_order_without_the_4f_moments_of_Ho": "ferromagnetic", "kind_of_order_is_decided_in_this_method": false}, "notes_on_the_results": {"notes": ["The valence band comes within 0.02 eV of its top at the zone-boundary point k = (0, 1, 0) too.", "Holes, whose edge lies at Γ: 520 mₑ at 10° from [10−1], 780 along b and 1000 at 15° from [101], with a harmonic mean of 710. Their band comes within 0.02 eV of that edge at the zone-boundary point k = (0, 1, 0), where the gap counts as direct. Their density-of-states mass, that of one band with both spins which would hold as many carriers as all their valleys do, is 20.8 mₑ. At the edge's own wavevector, the next band of its spin lies 2.00 eV lower. Among the states within 0.1 eV of the edge, that vertical distance is no smaller. The other spin's edge lies about 1.97 eV lower.", "The gap of these bands, 0.76 eV, is well under HSE06's, 2.94, so their edges may be other states than the real ones, or have other shapes.", "The conduction band may be cerium's 4f, which r²SCAN misplaces.", "The remaining notes are on the crystal's structure and ground state.", "The magnetic order is undecided, since the lowest states are too close to rank with confidence."]}, "run_times": {"this_property": ["Our DFT code, r²SCAN+rVV10 single point with band energies, 6 runs (12 atoms, 180 k-points, spin-polarised): from 34 s (bands at 55 k-points) to 2.3 min (bands at 320 k-points) on 16 vCPUs (Intel Xeon), summing to 6.7 min.", "BoltzTraP2, band interpolation and Boltzmann transport (12 atoms, 8 bands, 553 irreducible k-points): 23 s on 4 vCPUs (Intel Xeon).", "Together these used 1.8 vCPU-hours."]}}